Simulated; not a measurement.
{"formula": "Sr3Ga3Ge2SbO14", "space_group": "P321", "property": "Mössbauer parameters", "of": {"nucleus": "121Sb"}, "method": {"name": "r²SCAN", "program": "dft", "known_error": "In our tests its isomer shifts missed 16 measured ones by 0.5 mm/s on average, and its quadrupole couplings missed 83 measured ones of various elements, three of them Sb's, by 10% in the median."}, "notes": ["The parameters are for atoms at rest. Velocities are for the γ ray of 37.13 keV. The coupling is eQVzz, for the ground level's tabulated quadrupole moment Q of −543 mb (Stone, IAEA, INDC(NDS)-0833, 2021).", "The isomer shift is against InSb, from the density at the nucleus by a straight line that is fitted to the measured shifts of 16 sites. In our tests that line put InSb itself at +0.47 mm/s, and not at zero. How well it ranks similar crystals hasn't been tested.", "Spin–orbit coupling is left out, which can move the gradients at and beside Sb. In our tests it moved some heavy elements' by next to nothing, and Bi's in Bi₂Se₃ by over half.", "The remaining notes are on the crystal's structure and ground state.", "The gap in r²SCAN is typically 20 to 30% too narrow, by our tests."], "structure": {"cell": {"a": 8.38, "c": 5.13}, "sites": [["Sr", "3e", 0.4284, 0, 0], ["Ga", "3f", 0.7548, 0, 0.5], ["Ge", "2d", "1/3", "2/3", 0.4715], ["Sb", "1a", 0, 0, 0], ["O", "2d", "1/3", "2/3", 0.8059], ["O", "6g", 0.0897, 0.2187, 0.769], ["O", "6g", 0.16, 0.6974, 0.3239]], "relaxed_in": "r²SCAN", "starting_structure": "a calculated one from the Materials Cloud three-dimensional crystals database, as copied in the data set Massive Atomic Diversity"}, "values": {"sites": {"Sb": {"isomer_shift_mm_per_s": 8.26, "quadrupole_coupling_mm_per_s": 1.92, "Vzz_1e21_V_per_m2": -4.39, "asymmetry": 0, "Vzz_axis": "along c"}}}, "ground_state": {"method": "r²SCAN", "program": "dft", "energy_above_hull_meV_per_atom": 0, "magnetic_order": "none"}, "notes_on_the_results": {"notes": ["By Löwdin's projections, Sb's valence shell holds 0.95 s and 1.74 p electrons, of which the p orbital along the axis of Vzz holds 0.59 electrons, and the two across it 0.57 each on average. These counts move charge from anions to cations, so they compare only between sites with like neighbours, and to about 0.03 electron. In our tests an imbalance of under 0.2 electron followed the gradient poorly. In a few test crystals an s electron was worth about −19 mm/s of shift, and a p electron +1."]}, "run_times": {"this_property": ["r²SCAN single point with electric field gradients (23 atoms, 180 k-points): 34 s on 4 vCPUs (AMD EPYC).", "r²SCAN single point (23 atoms, 180 k-points): 48 s on 4 vCPUs (AMD EPYC).", "Together these used 5.5 vCPU-minutes."]}}